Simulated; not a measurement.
{"formula": "OsAs2", "space_group": "Pnnm", "property": "phonon spectrum", "method": {"name": "harmonic phonons by finite displacements in r²SCAN", "program": "The DFT code for the forces and phonopy 4.13 for the interpolation, with our own scripts for the force constants and sums", "known_error": "In our tests of r²SCAN on insulators without moments, the highest optical frequency at Γ, without any longitudinal shift, was typically 1.3% from the measured one (91 crystals) and the entropy at 298 K 1.2% (62), with nine in ten within about 6 and 4%, but one soft polar mode was 30% too low."}, "notes": ["The force constants are from frozen waves at 9 distinct wavevectors, on a superlattice that is at least 12 Å across.", "The LO–TO splitting is from Born charges and ε∞ found by perturbation theory with r²SCAN.", "The sums over the modes are given whether or not the crystal survives to each temperature, and leave out anharmonicity and thermal expansion.", "An instability between the calculated wavevectors could be missed, as could a weak one to a uniform strain.", "The Debye temperature is that of a Debye spectrum with the same mean frequency, and can lie far from the usual one, which rests on the sound waves.", "The dispersion's lines are in the reciprocal axes of the conventional cell, and run from Γ up to the wave that doubles the primitive cell. A point with * is interpolated, which is least sure for the lowest branches, and can make a real mode imaginary. At ζ = 0 the longitudinal modes have their shift for that direction.", "Wavevectors q are in the reciprocal axes of the conventional cell.", "The values leave out spin–orbit coupling."], "structure": {"cell": {"a": 5.42, "b": 6.208, "c": 3.041}, "sites": [["Os", "2a", 0, 0, 0], ["As", "4g", 0.171, 0.3664, 0]], "relaxed_in": "r²SCAN", "starting_structure": "a measured one from the Crystallography Open Database"}, "values": {"has_imaginary_modes": false, "highest_frequency_cm-1": 322, "optical_frequencies_at_gamma_cm-1": [137, 148, 155, 159, 159, 167, 180, 187, 193, 246, 256, 256, 270, 287, 322], "frequencies_at_zone_boundary_cm-1": {"q = (0, 1/2, 0)": [78, 78, 97, 97, 140, 140, 161, 161, 177, 177, 182, 182, 263, 263, 276, 276, 305, 305], "q = (1/2, 0, 1/2)": [87, 87, 131, 131, 170, 170, 199, 199, 237, 237, 244, 244, 258, 258, 260, 260, 289, 289], "q = (1/2, 0, 0)": [103, 103, 108, 108, 141, 141, 155, 155, 176, 176, 178, 178, 262, 262, 282, 282, 304, 304], "q = (1/2, 1/2, 0)": [107, 107, 108, 108, 157, 157, 159, 159, 169, 169, 174, 174, 260, 260, 289, 289, 290, 290], "q = (0, 0, 1/2)": [112, 112, 156, 156, 177, 177, 184, 184, 233, 233, 239, 239, 255, 255, 259, 259, 288, 288], "q = (1/2, 1/2, 1/2)": [115, 115, 137, 137, 161, 161, 176, 176, 231, 231, 255, 255, 257, 257, 280, 280, 280, 280], "q = (0, 1/2, 1/2)": [139, 139, 152, 152, 157, 157, 193, 193, 233, 233, 240, 240, 253, 253, 271, 271, 278, 278]}, "dispersion_cm-1": {"(ζ, 0, 0)": {"ζ = 0": [0, 0, 0, 137, 148, 155, 159, 161, 167, 180, 187, 205, 255, 256, 270, 287, 288, 322], "ζ = 1/8*": [27, 30, 44, 137, 149, 154, 157, 158, 168, 180, 186, 201, 257, 259, 270, 287, 289, 321], "ζ = 1/4*": [54, 58, 84, 132, 146, 150, 153, 158, 170, 180, 183, 193, 257, 265, 271, 287, 292, 317], "ζ = 3/8*": [80, 84, 116, 120, 130, 150, 154, 157, 173, 179, 179, 185, 259, 265, 277, 285, 297, 311], "ζ = 1/2": [103, 103, 108, 108, 141, 141, 155, 155, 176, 176, 178, 178, 262, 262, 282, 282, 304, 304]}, "(0, ζ, 0)": {"ζ = 0": [0, 0, 0, 137, 150, 155, 159, 159, 167, 180, 193, 198, 246, 255, 270, 282, 287, 322], "ζ = 1/8*": [19, 27, 42, 131, 146, 155, 159, 163, 167, 180, 192, 196, 248, 258, 271, 283, 287, 321], "ζ = 1/4*": [38, 53, 80, 116, 135, 156, 157, 166, 169, 180, 188, 192, 252, 263, 271, 284, 288, 318], "ζ = 3/8*": [58, 76, 98, 106, 125, 152, 159, 164, 174, 179, 183, 186, 258, 265, 272, 280, 296, 313], "ζ = 1/2": [78, 78, 97, 97, 140, 140, 161, 161, 177, 177, 182, 182, 263, 263, 276, 276, 305, 305]}, "(0, 0, ζ)": {"ζ = 0": [0, 0, 0, 137, 148, 155, 159, 159, 167, 187, 193, 246, 255, 256, 263, 270, 287, 322], "ζ = 1/8*": [42, 49, 70, 147, 153, 158, 170, 173, 179, 188, 195, 246, 255, 255, 263, 270, 284, 318], "ζ = 1/4*": [76, 88, 125, 157, 161, 164, 178, 188, 205, 205, 210, 248, 253, 255, 260, 274, 276, 308], "ζ = 3/8*": [100, 110, 156, 160, 160, 176, 179, 188, 225, 226, 228, 251, 252, 254, 255, 267, 280, 297], "ζ = 1/2": [112, 112, 156, 156, 177, 177, 184, 184, 233, 233, 239, 239, 255, 255, 259, 259, 288, 288]}}, "density_of_states": {"bin_width_cm-1": 20, "percent_of_modes": [0, 0, 1, 1, 4, 6, 7, 10, 13, 10, 4, 7, 11, 13, 10, 2, 0]}, "mean_frequency_cm-1": 201, "mean_frequency_by_element_cm-1": {"Os": 160, "As": 222}, "debye_temperature_of_the_mean_frequency_K": 385, "widest_gap_cm-1": 0, "zero_point_energy_meV_per_atom": 37.4, "vibrational_free_energy_meV_per_atom": {"50 K": 37, "100 K": 35, "200 K": 21, "298 K": -4, "600 K": -121, "1000 K": -336}, "vibrational_entropy_J_per_K_mol_atoms": {"50 K": 1.5, "100 K": 7.4, "200 K": 19.5, "298 K": 28.3, "600 K": 45.0, "1000 K": 57.5}, "isochoric_heat_capacity_J_per_K_mol_atoms": {"50 K": 4.3, "100 K": 13.3, "200 K": 20.8, "298 K": 22.9, "600 K": 24.4, "1000 K": 24.8}, "isochoric_specific_heat_at_298_K_J_per_g_K": 0.202, "mean_on_site_force_constant_N_per_m": {"Os": 315, "As": 233}, "rms_displacement_along_one_axis_at_298_K_Å": {"Os": 0.048, "As": 0.056}, "rms_displacement_along_one_axis_at_0_K_Å": {"Os": 0.025, "As": 0.034}, "rms_displacement_by_axis_at_298_K_Å": {"Os": {"a": 0.049, "b": 0.047, "c": 0.048}, "As": {"a": 0.054, "b": 0.055, "c": 0.06}}}, "ground_state": {"method": "r²SCAN", "program": "dft", "energy_above_hull_meV_per_atom": 0, "magnetic_order": "none"}, "notes_on_the_results": {"notes": ["The optical frequencies at Γ are without the shift of the longitudinal modes, which takes none above the highest.", "The zone's boundary is listed only where a wave doubles the cell. The softest mode there has 54% of its kinetic energy on Os and 46% on As, and moves the atoms mostly along c.", "The spectrum has no gap wider than 6 cm⁻¹.", "The remaining notes are on the crystal's structure and ground state.", "At its size, the gap in r²SCAN is typically 20 to 40% too narrow, by our tests, and can be under half the real one."]}, "run_times": {"this_property": ["r²SCAN single point, 9 runs (6 atoms, 512 k-points): 15 to 34 s each on 4 vCPUs (AMD EPYC), summing to 4.6 min.", "r²SCAN single point, 31 runs: from 15 s (12 atoms, 256 k-points) to 56 s (24 atoms, 128 k-points) on 16 vCPUs, summing to 16 min.", "r²SCAN DFPT permittivity and Born charges with their ground state (6 atoms, 224 k-points, further k-points of its own for the field's response): 44 s on 16 vCPUs (Intel Xeon).", "phonopy, phonon spectrum and thermal properties from given force constants (6 atoms): 3 s on 4 vCPUs (AMD EPYC).", "phonopy, phonon density of states from given force constants (6 atoms): 2 s on 4 vCPUs (AMD EPYC).", "phonopy, phonon dispersion from given force constants (6 atoms): 2 s on 4 vCPUs (AMD EPYC).", "Together these used 4.7 vCPU-hours."]}}